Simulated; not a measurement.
{"material": "amorphous Co₆₃B₂₂Zr₁₅", "nominal_atomic_percent": {"B": 22.0, "Co": 63.0, "Zr": 15.0}, "how_its_cells_were_made": "The learned potential PET-OMat-S 1.0 cooled 4 melts of about 100 atoms (starting temperature 3100 to 3400 K) at 85 to 93 K/ps, with its pressure corrected to DFT's, to 45% of their starting temperature, and then to 300 K in a few ps. VASP, in r²SCAN at one k-point, with collinear spin from a ferromagnetic start, then relaxed each glass's atoms and volume at 0 K. So fast a quench leaves more disorder than a real glass has, and the composition may really crystallise or unmix.", "cell": "Number 3 of 4. One cell's values scatter about the glass's.", "atoms_in_the_cell": {"B": 22, "Co": 62, "Zr": 15}, "structure": {"method": "A learned potential's quench, relaxed in r²SCAN by VASP.", "cubic_cell_side_angstrom": 10.357, "positions_angstrom": {"B": [[5.51, 3.25, 3.3], [0.61, 6.85, 0.7], [1.54, 6.59, 7.99], [8.93, 0.36, 7.17], [3.82, 5.14, 6.27], [9.42, 7.39, 1.3], [4.55, 0.86, 0.71], [2.23, 9.06, 3.15], [0.4, 3.91, 6.75], [5.41, 4.27, 0.11], [1.61, 2.72, 3.65], [1.83, 3.25, 0.13], [9.38, 3.41, 7.75], [7.8, 0.29, 9.71], [4.64, 7.85, 7.58], [6.64, 4.47, 5.88], [1.98, 5.93, 1.65], [5.54, 9.38, 7.87], [1.3, 9.54, 9.21], [4.87, 0.5, 5.18], [3.95, 10.15, 8.41], [6.18, 2.14, 7.87]], "Co": [[0.65, 6.03, 6.11], [10.17, 5.21, 8.25], [5.66, 6.07, 6.69], [8.95, 6.13, 10.17], [3.34, 7.44, 2.62], [0.47, 9.64, 3.92], [6.43, 7.42, 8.46], [2.5, 7.56, 0.47], [5.69, 0.45, 9.26], [3.7, 9.71, 1.86], [5.12, 2.75, 1.37], [8.63, 4.98, 6.19], [0.84, 7.45, 2.71], [4.41, 6.95, 4.73], [8.18, 1.8, 8.35], [5.7, 8.2, 2.86], [4.61, 1.11, 7.07], [2.81, 1.79, 1.36], [6.77, 0.25, 4.19], [1.39, 3.8, 2.0], [10.23, 5.43, 1.9], [2.18, 0.66, 7.97], [4.95, 4.62, 4.74], [2.38, 0.76, 3.53], [8.58, 8.77, 10.22], [0.09, 1.69, 7.02], [2.93, 10.26, 10.17], [0.49, 7.68, 9.24], [7.25, 4.19, 3.89], [8.85, 10.03, 5.37], [3.02, 6.95, 6.65], [0.36, 1.42, 4.68], [2.06, 7.96, 4.8], [6.5, 5.94, 10.28], [3.53, 3.17, 3.25], [5.69, 2.35, 5.09], [9.92, 7.71, 5.1], [8.94, 0.75, 3.19], [8.97, 1.08, 0.74], [3.36, 4.41, 0.91], [1.41, 5.28, 10.01], [0.22, 3.76, 4.77], [4.76, 1.14, 3.1], [6.81, 2.25, 10.23], [2.8, 8.41, 8.53], [7.15, 7.66, 1.13], [7.32, 4.05, 1.21], [9.41, 5.69, 4.11], [9.23, 3.33, 2.78], [4.09, 9.34, 4.14], [6.79, 0.67, 6.53], [1.02, 1.34, 10.04], [8.04, 5.89, 2.26], [0.47, 1.63, 2.18], [2.25, 4.73, 7.36], [5.02, 3.66, 7.04], [3.73, 9.34, 6.41], [7.56, 9.57, 8.08], [7.05, 6.32, 4.64], [9.84, 10.29, 8.95], [7.16, 2.19, 2.74], [1.24, 3.08, 8.55]], "Zr": [[7.15, 4.39, 8.4], [6.67, 10.34, 1.53], [4.96, 8.46, 10.26], [0.89, 9.3, 6.67], [8.45, 8.41, 3.26], [2.26, 5.34, 4.14], [3.9, 2.53, 9.2], [9.65, 3.47, 10.35], [6.31, 8.56, 5.71], [0.57, 9.5, 1.21], [4.01, 5.76, 8.95], [5.26, 5.61, 2.32], [2.75, 2.47, 5.88], [8.84, 7.39, 7.55], [8.3, 2.45, 5.61]]}}, "density": {"method": "The volume that VASP's r²SCAN gave after the learned potential's quench.", "known_error": "Against 31 measured amorphous metals it was 3% high on average, and its root-mean-square error in a change was 9%.", "g_per_cm3": 7.86}}